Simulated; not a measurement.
{"formula": "K2ThS3", "space_group": "C2/m", "property": "effective masses", "method": {"name": "r²SCAN+rVV10 without spin–orbit coupling or phonons, as the bare bands' conductivity masses, averaged over each edge's carriers at 300 K", "program": "The DFT code and BoltzTraP2 26.3.1"}, "notes": ["A carrier's mass is the harmonic mean over directions.", "The distance to the next band is the least at one k-point, among the states within 0.1 eV of the edge.", "In reality an actinide's 5f bands are much changed by spin–orbit coupling and by correlation, which are left out, so the figures for any edge that is made of them are only a rough guide.", "Coordinates of k are in the reciprocal axes of the conventional cell.", "The remaining notes are on the crystal's structure and ground state.", "The gap in r²SCAN+rVV10 is typically 20 to 30% too narrow, by our tests."], "caution": "Some of these results are doubtful; see the notes after them.", "structure": {"cell": {"a": 7.395, "b": 12.785, "c": 7.67, "beta": 108.87}, "sites": [["K", "2a", 0, 0, 0], ["K", "2d", 0, 0.5, 0.5], ["K", "4g", 0, 0.3446, 0], ["Th", "4h", 0, 0.1678, 0.5], ["S", "4i", 0.2036, 0, 0.711], ["S", "8j", 0.2431, 0.1845, 0.2858]], "relaxed_in": "r²SCAN+rVV10", "starting_structure": "a calculated one from the Alexandria database"}, "values": {"electron_mass_mₑ": 0.95, "electron_masses_by_direction_mₑ": {"at 11° from [101]": 0.8, "along b": 0.89, "at 9° from [10−1]": 1.3}, "electron_density_of_states_mass_mₑ": 1.2, "effective_density_of_conduction_states_at_300_K_per_cm3": 3.4e+19, "conduction_bottom_at": "zone-boundary point k = (0, 1, 0)", "distance_to_the_next_conduction_band_eV": 0.23, "hole_mass_mₑ": 4.5, "hole_masses_by_direction_mₑ": {"at 3° from a": 3.1, "along b": 4.0, "at 3° from the normal to the ab plane": 10}, "hole_density_of_states_mass_mₑ": 9.1, "effective_density_of_valence_states_at_300_K_per_cm3": 6.9e+20, "valence_top_at": "zone-boundary point k = (0, 1, 0.5)", "distance_to_the_next_valence_band_eV": 0.0}, "ground_state": {"method": "r²SCAN+rVV10", "program": "dft", "energy_above_hull_meV_per_atom": 0, "magnetic_order": "none"}, "notes_on_the_results": {"notes": ["HSE06 puts the valence top at zone-boundary point k = (0, 1, 0), so the holes' masses may differ from these.", "With spin–orbit coupling the valence top is at Γ, so the holes' masses may differ from these."], "on_the_method": {"known_error": "We have no test on bands as narrow as its holes', whose masses depend strongly on the functional, and whose real carriers often hop as small polarons."}}, "run_times": {"this_property": ["r²SCAN+rVV10 single point with band energies, 6 runs (12 atoms, 3×3×3 k-mesh): from 5 s (bands at 30 k-points) to 15 s (bands at 320 k-points) on 16 vCPUs (AMD EPYC), summing to 67 s.", "BoltzTraP2, band interpolation and Boltzmann transport (12 atoms, 10 bands, 598 irreducible k-points): 31 s on 4 vCPUs (Intel Xeon).", "Together these used 20 vCPU-minutes."]}}